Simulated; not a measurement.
{"formula": "BiIrS", "space_group": "P2_13", "property": "large polarons", "method": {"name": "r²SCAN, by Fröhlich's model and Feynman's solution of it, from the band masses, the Born charges and the vibrations at Γ", "program": "dft", "known_error": "In our tests on six simple semiconductors and halides, the electrons' coupling lay within 20% of the value that follows from measurements in five (listed by Devreese, arXiv:cond-mat/0004497) and was half of it in CuCl (whose measured phonon we took from memory), and holes, edges of d or f bands and compounds of Pb, Bi or Po weren't tested."}, "notes": ["Spin–orbit coupling is left out. Where an edge is made of the levels of Bi or Ir, other than s levels, it can change that carrier's mass severalfold, and the other values change with the mass.", "Masses are in electron masses, at the polar phonons' energy from each band edge, and α is the Fröhlich coupling. The model leaves out short-range forces, which can trap a carrier whatever its α.", "Here k is in the reciprocal vectors of the cell that is given.", "The remaining notes are on the crystal's structure and ground state.", "Without spin–orbit coupling, the gap in r²SCAN of a compound of Pb, Bi or Po can be far wider than the real one, as it is in PbTe and Bi₂Te₃.", "With spin–orbit coupling a gap in r²SCAN is usually too narrow, so it needn't be nearer the real one than the gap without."], "caution": "Some of these results are doubtful; see the notes after them.", "structure": {"cell": {"a": 6.185}, "sites": [["Bi", "4a", 0.3711, 0.3711, 0.3711], ["Ir", "4a", 0.0217, 0.0217, 0.0217], ["S", "4a", 0.6175, 0.6175, 0.6175]], "relaxed_in": "r²SCAN", "starting_structure": "a calculated one from the Materials Project"}, "values": {"electron_frohlich_coupling": 0.243, "electron_polaron_binding_meV": 5.0, "electron_polaron_mass_m_e": 0.53, "hole_frohlich_coupling": 0.22, "hole_polaron_binding_meV": 4.5, "hole_polaron_mass_m_e": 0.45, "mean_longitudinal_polar_phonon_meV": 20}, "ground_state": {"method": "r²SCAN", "program": "dft", "energy_above_hull_meV_per_atom": 0, "magnetic_order": "none"}, "notes_on_the_results": {"notes": ["ε∞ is 19.40 and ε₀ is 25.8, and 1/ε∞ − 1/ε₀, as a mean over directions, is 0.0128. The longitudinal polar modes that screen most lie between 12 and 23 meV.", "Electrons, at a point near k = (0.45, 0.45, 0.45): the conductivity mass is 0.51, and α uses ⟨√m⟩² = 0.53. Summed over the polar modes, α is 0.24, and with a mean phonon of 20 meV the length √(ħ/2mω) is 18.8 Å. The polaron is bound by 5.0 meV, and its mass is 0.53. With the band's anisotropy, the coupling adds to the polaron's mass, to first order, as α = 0.30 would in a round band. By direction and band, the masses run from about 0.27 to 2.9 or more, so one mass stands for them only roughly.", "Holes, at a point near k = (0.37, 0, 0.34): the conductivity mass is 0.44, and α uses ⟨√m⟩² = 0.43. Summed over the polar modes, α is 0.22, and with a mean phonon of 20 meV the length √(ħ/2mω) is 20.8 Å. The polaron is bound by 4.5 meV, and its mass is 0.45.", "Each band within 0.12 eV of an edge is calculated out to 0.4 Å⁻¹ from it, and interpolated smoothly between the calculated directions. The conductivity mass is from the carriers' mean squared speed in those bands, by Boltzmann's weights. Their kT is set to two fifths of the phonons' energy, so that a parabolic band's current would be carried at that energy.", "For the coupling and the range of masses, a band is taken as a parabola in each direction, which understates α and the polaron's mass where it flattens further out. Where it doesn't reach the phonons' energy, the parabola is fitted where it comes nearest to that, and is rough. In the coupling, a split-off band counts by its Boltzmann factor at 300 K, or is left out if it's over 0.04 eV away and flat in some direction. A polaron's mass is the conductivity mass times the factor that Feynman's whole solution gives for the ellipsoid that best fits its band.", "With so narrow a calculated gap, ε∞ and a light band's mass can be far off, and the polarons' values with them."]}, "run_times": {"this_property": ["r²SCAN DFPT Γ-point phonons, permittivity and Born charges with their ground state (12 atoms, 5×5×5 k-mesh, 5×5×5 k-mesh for the density and further k-points of its own for the field's response): 46 s on 16 vCPUs (AMD EPYC).", "r²SCAN single point with band energies, 2 runs (12 atoms, 54 k-points): 14 s (bands at 134 k-points) and 18 s (bands at 196 k-points) on 16 vCPUs (AMD EPYC).", "r²SCAN single point with band energies, 2 runs (12 atoms, 54 k-points): 8 s (bands at 1 k-point) and 75 s (bands at 169 k-points) on 4 vCPUs.", "Together these used 26 vCPU-minutes."]}}